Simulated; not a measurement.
{"formula": "W5Mn", "space_group": "Cmmm", "property": "relaxed structure and formation energy", "method": {"name": "r²SCAN", "program": "dft", "known_error": "On magnetic metals in our tests, it missed measured formation enthalpies by 0.08 eV per atom and volumes by 2% on average. Its competing phases and elements may have used any of our builds. Put on one zero, their energies agreed within 0.13 meV per atom in nine of ten, but about one magnetic run in fifty ended in another state."}, "notes": ["A learned potential took the relaxation's first steps, and DFT finished it. No distortion of lower symmetry was looked for, except any that an order of spins or orbitals brings, so the crystal may be unstable against one.", "The values with spin–orbit coupling rest on a further run, with no atom moved and the spins started along c. All the others leave it out.", "The hull is built from a list of measured and predicted phases of these elements, in the same method. Most of those were relaxed by a learned potential and then loosely by DFT, which in a few left the potential's cell as it was.", "In our tests the cohesive energies of 22 transition metals missed by 0.4 eV per atom on average, and a compound carries its elements' errors in proportion.", "The states at the Fermi level are averaged over about 0.1 eV.", "A label such as W1 counts that element's sites, in the structure's order.", "The formation energy is relative to bcc W and antiferromagnetic δ-Mn (lower in r²SCAN than its usual form).", "Our list of phases has no other structure of this formula, so none was compared.", "r²SCAN can give a metal moments that are too large, or that the real one lacks, and can choose the wrong order."], "values": {"formation_energy_eV_per_atom": 0.106, "energy_above_hull_meV_per_atom": 106, "cohesive_energy_eV_per_atom": 7.07, "band_gap_eV": 0.0, "states_at_fermi_level_per_eV_per_atom": 0.55, "unenhanced_sommerfeld_coefficient_mJ_per_K2_per_mol_of_atoms": 1.29, "density_g_per_cm3": 17.5, "volume_Å3_per_atom": 15.41, "magnetic_order": "ferromagnetic", "kind_of_order_is_decided_in_this_method": true, "net_moment_μB_per_formula_unit": 2.09, "formation_energy_with_spin_orbit_eV_per_atom": 0.114, "band_gap_with_spin_orbit_eV": 0.0, "states_at_fermi_level_with_spin_orbit_per_eV_per_atom": 0.56, "dimensions_of_bonding": 3, "is_polar": false, "nearest_neighbours_Å": {"W–W": 2.69, "W–Mn": 2.7}, "neighbours": {"W1": "10 W (4 at 2.69, 4 at 3.11 and 2 at 3.16 Å) and 4 Mn at 2.72 Å", "W2": "2 Mn at 2.70 Å and 12 W (6 at 2.72 to 2.75 and 6 at 3.11 to 3.16 Å)", "W3": "12 W (8 at 2.69 to 2.75 and 4 at 3.16 Å) and 2 Mn at 3.10 Å", "Mn": "12 W (4 at 2.70, 4 at 2.72 and 4 at 3.10 Å) and 2 Mn at 3.16 Å"}, "lowest_mixture_of_other_formulas": [{"formula": "W", "share_of_atoms": 0.833}, {"formula": "Mn", "share_of_atoms": 0.167}], "energy_above_that_mixture_meV_per_atom": 106}, "structure": {"cell": {"a": 4.422, "b": 13.242, "c": 3.157}, "sites": [["W", "2a", 0, 0, 0], ["W", "4i", 0, 0.3346, 0], ["W", "4j", 0, 0.1645, 0.5], ["Mn", "2c", 0.5, 0, 0.5]], "relaxed_in": "r²SCAN", "before_relaxation": {"source": "a calculated one from the Alexandria database", "space_group": "Cmmm", "cell": {"a": 4.44, "b": 13.254, "c": 3.168}, "sites": [["W", "2a", 0, 0, 0], ["W", "4i", 0, 0.3363, 0], ["W", "4j", 0, 0.1648, 0.5], ["Mn", "2c", 0.5, 0, 0.5]]}}, "run_times": {"relaxation_and_ground_state": ["The learned potential PET-OMat, first guess at the structure, which DFT may not use (6 atoms): 7 s on 4 vCPUs (Intel Xeon).", "r²SCAN single point, 8 runs: from 4 s (6 atoms, 336 k-points, light settings) to 29 s (12 atoms, 192 k-points, spin-polarised, light settings) on 4 vCPUs, summing to 2.0 min.", "r²SCAN single point, 7 runs (spin-polarised): from 10 s (12 atoms, 168 k-points, light settings) to 60 s (24 atoms, 324 k-points) on 16 vCPUs (Intel Xeon), summing to 2.8 min.", "r²SCAN relaxation, 6 runs (spin-polarised): from 13 s (6 atoms, 384 k-points, 7 steps) to 90 s (24 atoms, 324 k-points, 5 steps) on 16 vCPUs (Intel Xeon), summing to 3.5 min.", "r²SCAN single point with band energies (6 atoms, 972 k-points, bands at 382 k-points, spin-polarised): 16 s on 16 vCPUs (AMD EPYC).", "r²SCAN single point with density of states (6 atoms, 243 k-points, 1,944-point k-mesh for the density of states, spin-polarised): 15 s on 16 vCPUs (Intel Xeon).", "r²SCAN+SOC single point with density of states (6 atoms, 243 k-points, 1,944-point k-mesh for the density of states): 23 s on 16 vCPUs (Intel Xeon).", "Together these used 2.1 vCPU-hours."]}}